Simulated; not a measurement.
{"fragment": "AlH(CH3)2", "formula": "AlC2H7", "covered_by": "Me-amd*, 5 in the cell, or 2.5 a nm²", "abbreviations": {"Me-amd": "N,N'-dimethylacetamidinate, C4H9N2"}, "face": "Al₃Sc(111)", "about": "Part of a network of reactions for the thermal atomic layer deposition of Al3Sc on itself. The slab was cut from the crystal at rev-vdW-DF2's lattice (a = 4.094 Å), and is 7.3 Å thick, with its lowest 50% of atoms held and Al and Sc outermost. In rev-vdW-DF2 it had the lowest surface energy of 9 endings of 5 low-index faces that aren't polar, each in its smallest cell, at chemical potentials midway between those of the film's equilibria with its two neighbouring solids. In rev-vdW-DF2's tests of this slab with Cl, CO and an adatom, a finer k-mesh than the energies' moved an energy of adsorption by up to 0.03 eV (2.3%), a wider cell (where the site was the same) by 0.04 eV (2.8%), and more held layers by 0.11 eV (7.6%), where the percentages are of those energies' mean size.", "method": "Plane-wave PAW DFT in our DFT code. rev-vdW-DF2 made the structures and vibrations, from starts that learned potentials proposed, and r²SCAN+rVV10, optB88-vdW and RPBE are single points on those structures. optB88-vdW is close kin to rev-vdW-DF2, so their agreement shows little. RPBE has no dispersion, so it binds large fragments too weakly, to the slab and to each other. A star marks what is adsorbed. Energies are electronic, with no zero-point energy unless they say so. PET-MAD ran with D3 dispersion. The slab is Al84Sc28, with its lowest 56 atoms held, in a cell of 2.03 nm² by 27.5 Å, with a dipole correction. Its k-mesh is 2×2 shifted for structures and 2×2 shifted for energies, which are extrapolated from a Gaussian smearing of 0.2 eV. Each energy had a search for lower electronic states. rev-vdW-DF2's also tested for a magnet, and the other methods have spin only where it found one. In a bond or a structure the slab's atoms are marked (s) and the layer's (l), and z is from the slab's highest atom under the layer alone. Atoms count as bonded within 1.22 times the sum of their covalent radii plus 0.1 Å, and hollows of different stacking aren't told apart. Wavenumbers are with the slab held still, so by the reduced mass the stretch of a bond to one of its atoms is too low, by up to about half where that atom is much the lighter. The layer is held still too, so the stretch of a heavy atom's bond to one of its light atoms can be several times too low. The layer's copies are spectators, and whatever the equation names is added to them. Every structure has that same count, which stay whole on the slab but are arranged anew, and its energy is taken against the layer alone, as its own search arranged it, which needn't be the lowest way. What is added can squeeze the spectators into the rest of a small cell, which can cost more than on a wide face at this coverage. Only a metal atom that is added, bare or in a complex, may bond to spectators, and not if one of its ligands is their like. Any other bond to one counts as another species, and so as another step. Whether such a layer would form, or last at a process's temperature, isn't tested here.", "the_layer_alone_in_rev-vdW-DF2": {"copies_by_their_bonds": {"N to 1 Al; N to 1 Sc": 2, "C to 1 Al and 1 Sc; N to 1 Al and 1 Sc (×2)": 2, "C to 1 Sc; N to 1 Al and 1 Sc (×2)": 1}}, "known_errors": ["Against 9 binding energies of H, O and small molecules on Ru, Rh and Ir, derived from measurements, the mean absolute error was 0.33 eV (29% of the mean size) in rev-vdW-DF2, 0.49 (43%) in r²SCAN+rVV10, 0.33 (29%) in optB88-vdW and 0.29 (25%) in RPBE. In rev-vdW-DF2, all of them were too strong. RPBE's error is mostly that of NH₃ and two alkanes, which it binds too weakly or not at all. In rev-vdW-DF2, 7 differences between them of over 0.2 eV (0.61 on average) were 25% off, and 100% had the right sign. So rev-vdW-DF2 missed our pass mark (0.2 eV and 25%, with differences under 50% off and 85% right in sign). Trends between faces are barely tested. No measured case had a halogen, a precursor or a large ligand, or was on Mo or a compound.", "In all 26 whole reactions that were checked against tabulated enthalpies (of metal halides, carbonyls and RuO₄), all four methods put the way from the gaseous precursor to the film too far uphill, by a mean 1.6 to 1.9 eV a molecule (47% to 57% of the mean size). Their spread doesn't show this error, and how it's shared among the steps is unknown.", "That check is of clean faces. Among spectators only two values were checked, water's binding among O on Ru and CO's barrier to burning among O on Rh (with 0.44 of a layer, against the measured 0.5), and the mean absolute error was 0.18 eV (20% of the mean size) in rev-vdW-DF2, 0.33 (37%) in r²SCAN+rVV10, 0.18 (21%) in optB88-vdW and 0.27 (30%) in RPBE. These are too few for a pass.", "A lower arrangement may exist. A fragment that is no step's reactant has seldom had such a start.", "Of 161 random states and tops on covered faces, a search twice as long from another seed found one lower by over 0.1 eV for 29 (18%), by 1.12 eV at most, and only a higher one for 25. It found one for 1 of the 2 that had none.", "In 14 random cases with no spin in the narrower cells, VASP's r²SCAN+rVV10 gave the saddles' heights over their two ends within 0.008 eV of this program's on average (1.0% of their mean size), and 0.04 eV at worst."], "search": "The learned potential PET-MAD relaxed 56 starts, and then 32 changes to the lowest. The starts brought the free molecule down onto the layer or into a hole in it, or took its poses from the clean face, so a lower form may lie behind a barrier. Another learned potential relaxed the lowest again. DFT relaxed 6 of the proposed structures. The given state is from one that was taken from the path of a step.", "reaction": "AlH(CH3)2(g) → AlH(CH3)2*", "its_energy_eV": {"covered": {"rev-vdW-DF2": -1.63, "r²SCAN+rVV10": -1.9, "optB88-vdW": -1.69, "RPBE": 0.51, "range": "2.41 eV, 168% of their mean size (0.27 eV without RPBE)", "signs": "differ, but only by RPBE's"}, "clean": {"rev-vdW-DF2": -1.62, "r²SCAN+rVV10": -1.81, "optB88-vdW": -1.59, "RPBE": -0.89}}, "rise_from_the_clean_face_eV": {"rev-vdW-DF2": 0.0, "r²SCAN+rVV10": -0.09, "optB88-vdW": -0.09, "RPBE": 1.4, "range": "1.49 eV, 377% of their mean size (0.09 eV without RPBE)", "signs": "differ, but only by RPBE's"}, "entrance": "PET-MAD pressed the molecule through the layer onto the slab and lifted it off in several ways, and DFT relaxed only the highest point of the lowest one or two, with the height of its centre held and springs that keep its bonds from stretching far, which can raise it. A point whose layer then moved by over 0.8 Å is passed over, so the easiest way in may be lower. It lay 5.5 Å from the slab, and at -0.20 eV against the free molecule in rev-vdW-DF2. So no clear barrier over the gas was seen, but the potential may hide one further in. The layer moved by up to 0.5 Å in that relaxation, so a point further in may lie higher.", "in_rev-vdW-DF2": {"bonded": "Al to 2 Al and 1 Sc; C to 1 Sc; H to 1 Al", "bonded_on_the_clean_face": "Al to 2 Al and 1 Sc; C to 1 Sc; H to 1 Al and 1 Sc", "bonds_to_the_slab_Å": {"Al1–Al(s)": [2.73, 2.77], "Al1–Sc(s)": [2.94], "C6–Sc(s)": [2.81], "H10–Al(s)": [1.78]}, "own_bonds_Å": {"Al1–C2": 1.99, "Al1–C6": 2.01, "Al1–H10": 1.78}, "bader_charge_e": -0.7, "bader_charges_e": {"Al1": 1.69, "C2": -0.67, "C6": -0.73}, "work_function_eV": {"the_layer_alone": 2.73, "with_it": 3.22}, "wavenumbers_cm-1": "59 95 113 129 142 167 184 193 241 501 535 575 600 627 630 699 1085 1150 1210 1226 1338 1394 1401 1401 2810 2921 2922 2971 2987 3025", "to_the_nearest_spectators_Å": ["H5–H(l) 2.03", "H10–H(l) 2.61", "H9–H(l) 2.65"], "structure_Å": "Al1 0.00 0.00 1.93; C2 -0.85 0.78 3.55; H3 -0.13 1.37 4.14; H4 -1.22 -0.04 4.19; H5 -1.71 1.43 3.31; C6 1.79 -0.77 2.43; H7 2.21 -0.06 3.18; H8 1.59 -1.72 2.95; H9 2.64 -0.99 1.75; H10 -1.17 -1.27 1.51; Sc(s) 1.80 -0.42 -0.36; Al(s) -0.36 1.51 -0.31; Al(s) -0.89 -1.48 -0.23; H(l) -3.59 2.14 3.04; H(l) -2.80 -2.99 2.61; H(l) 4.26 -2.58 3.12"}, "notes": ["Some of the clean face's values are from a cell of another width."], "doubts": ["Some of these results are doubtful; see the notes after them."], "notes_on_the_results": {"doubts": ["In rev-vdW-DF2 1 of 6 starts of AlH(CH3)2* on the clean face didn't stay as they were. The lowest of those became Al(CH3)2* + H*, 0.02 eV below the given state, which may be short-lived."]}, "run_times": ["a search for a fragment's layers with the learned potential PET-MAD (247 atoms): 7,625 s on 16 vCPUs (AMD EPYC).", "anneals by molecular dynamics, and relaxations with a learned potential, and not DFT (187 atoms): 129 s on one shared H100.", "relaxations with a learned potential, and not DFT, 2 runs (187 to 197 atoms): 2 s each on one shared H100.", "rev-vdW-DF2 relaxation of a slab in our DFT code, 10 runs (187 to 197 atoms): 253 to 902 s each on 16 vCPUs (AMD EPYC, Intel Xeon).", "rev-vdW-DF2 single point on a slab in our DFT code, with a search for lower electronic states, 6 runs (187 to 197 atoms): 88 to 258 s each on 16 vCPUs (AMD EPYC, Intel Xeon).", "a search for a fragment's poses with the learned potential PET-MAD (122 atoms): 1,360 s on 16 vCPUs (AMD EPYC).", "a search for a fragment's poses among spectators with the learned potential PET-MAD (197 atoms): 2,367 s on 16 vCPUs (AMD EPYC).", "r²SCAN+rVV10 single point on a slab in our DFT code, with a search for lower electronic states, 4 runs (187 to 197 atoms): 195 to 421 s each on 16 vCPUs (AMD EPYC, Intel Xeon).", "optB88-vdW single point on a slab in our DFT code, with a search for lower electronic states, 4 runs (187 to 197 atoms): 56 to 127 s each on 16 vCPUs (AMD EPYC, Intel Xeon).", "RPBE single point on a slab in our DFT code, with a search for lower electronic states, 4 runs (187 to 197 atoms): 31 to 66 s each on 16 vCPUs (AMD EPYC, Intel Xeon).", "rev-vdW-DF2 force constants of an adsorbate by finite differences in our DFT code, 2 runs (197 atoms): 1,007 to 1,752 s each on 16 vCPUs (AMD EPYC, Intel Xeon).", "rev-vdW-DF2 relaxation with a molecule's height held in our DFT code, with the learned potential PET-MAD choosing the steps, 2 runs (197 atoms): 199 to 341 s each on 16 vCPUs (AMD EPYC)."]}